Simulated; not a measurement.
{"formula": "RbCuTiTe2Se", "space_group": "P2_1/m", "property": "orbital make-up of the electronic states", "method": {"name": "r²SCAN+rVV10, with Löwdin's projections of the states", "program": "our DFT code", "known_error": "In our tests on 61 crystals, our DFT code and VASP agreed within 0.05 eV on a centre and 1 point on a share nine times in ten, but another choice of orbitals often changes a share by 10 to 60% of itself, and typically moves a centre by 0.1 eV, or by 0.3 for an early metal's d and 0.7 for a metal's p."}, "notes": ["Our DFT code projects the states on free atoms' orbitals, made orthogonal by Löwdin's method, and our own script averages over energy, so counts and shares are approximate.", "A shell's centre is the mean energy of the middle 80% of its filled states, over all its element's atoms, and its marks are the means around their 10% and 90% points. Its count includes its share of the bonds, so a formally empty shell has one too.", "Densities of states are of both spins, and are converged to about 5%, except beside narrow peaks and in dips. Those at the Fermi level are averaged over about 0.1 eV, so beside a steep edge they take in its tail.", "The empty d shell of Rb isn't projected on, though those of Ca, Sr and Ba are. So the other atoms' figures take in part of that weight, and can read up to about a fifth higher than they would beside one of those three.", "The rest of the states lies in shells that aren't named, such as most elements' outer s, or in no orbital, as between the atoms. Most metals' empty p shells aren't projected on, so their neighbours' counts and shares take in part of that weight.", "These states are calculated without spin–orbit coupling, which would split Rb 4p, Se 4p and Te 5p."], "caution": "The crystal's structure or ground state is in some doubt; see the notes after the results.", "values": {"filled_shells": {"Rb 4p": {"electrons_per_atom": 6.0, "centre_eV": -12.04, "lower_mark_eV": -12.4, "upper_mark_eV": -11.6}, "Cu 3d": {"electrons_per_atom": 9.8, "centre_eV": -2.89, "lower_mark_eV": -4.0, "upper_mark_eV": -1.5}, "Ti 3d": {"electrons_per_atom": 2.7, "centre_eV": -2.82, "lower_mark_eV": -6.3, "upper_mark_eV": -0.8}, "Te 5s": {"electrons_per_atom": 1.8, "centre_eV": -11.52, "lower_mark_eV": -12.4, "upper_mark_eV": -8.8}, "Te 5p": {"electrons_per_atom": 4.7, "centre_eV": -3.02, "lower_mark_eV": -5.0, "upper_mark_eV": -1.2}, "Se 4p": {"electrons_per_atom": 4.7, "centre_eV": -3.45, "lower_mark_eV": -5.0, "upper_mark_eV": -1.6}}, "states_at_the_fermi_level_per_eV_per_atom": 0.14, "mean_states_per_eV_per_atom_in_ranges_from_the_fermi_level": {"−1.5 to 0 eV": 0.46, "−0.3 to 0 eV": 0.11, "0 to 0.3 eV": 0.18, "0 to 1.5 eV": 0.67}, "shares_at_the_fermi_level_percent": {"Ti 3d": 59, "Te 5p": 21, "Se 4p": 8, "Cu 3d": 7, "Te 5s": 1, "the rest": 4}, "states_at_the_fermi_level_per_eV_per_atom_of_its_element": {"Cu 3d": 0.057, "Ti 3d": 0.51, "Te 5s": 0.003, "Te 5p": 0.092, "Se 4p": 0.07}}, "structure": {"cell": {"a": 8.93, "b": 3.919, "c": 10.201, "beta": 114.64}, "sites": [["Rb", "2e", 0.2306, 0.25, 0.2323], ["Cu", "2e", 0.4239, 0.25, 0.9026], ["Ti", "2e", 0.8222, 0.25, 0.3522], ["Te", "2e", 0.3968, 0.25, 0.6407], ["Te", "2e", 0.7451, 0.25, 0.0606], ["Se", "2e", 0.9759, 0.25, 0.6294]], "relaxed_in": "r²SCAN+rVV10", "starting_structure": "a calculated one from the Open Quantum Materials Database"}, "ground_state": {"method": "r²SCAN+rVV10", "program": "our DFT code", "energy_above_hull_meV_per_atom": 9, "magnetic_order": "ferromagnetic", "kind_of_order_is_decided_in_this_method": false}, "notes_on_the_results": {"notes": ["Energies are from the Fermi level, and states are counted down to −12 eV, or −17 for Rb 4p, Ti 3d, Te 5s, Te 5p and Se 4p. A shell may have gaps between its marks, so its centre is a mean and needn't be a level. Weight in a distant band can pull a mark far out, and the centre too.", "Within 1.5 eV of the Fermi level the density of states, per eV and atom and averaged over about 0.1 eV, is highest (1.60) at +0.75 eV. It stays above half of that from +0.38 to +1.03 eV. Unaveraged, it is under 0.002, as in a gap or a very light band, from about +1.17 to +1.62 eV.", "The remaining notes are on the crystal's structure and ground state.", "The magnetic order is undecided, since no order with opposed spins was tried. DFT often gives a metal weak moments that the real one lacks, so this one's may not be real."]}, "run_times": {"this_property": ["Our DFT code, r²SCAN+rVV10 single point with density of states (12 atoms, 180 k-points, 952-point k-mesh for the density of states, spin-polarised): 3.4 min on 16 vCPUs (Intel Xeon)."]}}